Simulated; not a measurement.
{"formula": "TaMoIrPt", "space_group": "Pmmm", "property": "relaxed structure and formation energy", "method": {"name": "r²SCAN", "program": "dft", "known_error": "On alloys and other crystals with few anions or none in our tests, it missed measured formation enthalpies by 0.05 eV per atom and volumes by 1.5% on average. Its competing phases and elements may have used any of our builds. Put on one zero, their energies agreed within 0.13 meV per atom in nine of ten, but about one magnetic run in fifty ended in another state."}, "notes": ["A learned potential took the relaxation's first steps, and DFT finished it. No distortion of lower symmetry was looked for, except any that an order of spins or orbitals brings, so the crystal may be unstable against one.", "The values with spin–orbit coupling rest on a further run, with no atom moved. All the others leave it out.", "The hull is built from a list of measured and predicted phases of these elements, in the same method. Most of those were relaxed by a learned potential and then loosely by DFT, which in a few left the potential's cell as it was.", "In our tests the cohesive energies of 22 transition metals missed by 0.4 eV per atom on average, and a compound carries its elements' errors in proportion.", "The states at the Fermi level are averaged over about 0.1 eV.", "The formation energy is relative to bcc Ta, bcc Mo, fcc Ir and fcc Pt.", "Our list of phases has no other structure of this formula, so none was compared."], "structure": {"cell": {"a": 3.924, "b": 3.931, "c": 3.993}, "sites": [["Ta", "1a", 0, 0, 0], ["Mo", "1f", 0.5, 0.5, 0], ["Ir", "1d", 0.5, 0, 0.5], ["Pt", "1g", 0, 0.5, 0.5]], "relaxed_in": "r²SCAN", "before_relaxation": {"source": "a calculated one from the Alexandria database", "space_group": "Pmmm", "cell": {"a": 3.948, "b": 3.96, "c": 4.013}, "sites": [["Ta", "1a", 0, 0, 0], ["Mo", "1f", 0.5, 0.5, 0], ["Ir", "1d", 0.5, 0, 0.5], ["Pt", "1g", 0, 0.5, 0.5]]}}, "values": {"formation_energy_eV_per_atom": -0.556, "energy_above_hull_meV_per_atom": 25, "cohesive_energy_eV_per_atom": 7.15, "band_gap_eV": 0.0, "states_at_fermi_level_per_eV_per_atom": 0.44, "unenhanced_sommerfeld_coefficient_mJ_per_K2_per_mol_of_atoms": 1.04, "density_g_per_cm3": 17.9, "volume_Å3_per_atom": 15.4, "magnetic_order": "none", "formation_energy_with_spin_orbit_eV_per_atom": -0.556, "band_gap_with_spin_orbit_eV": 0.0, "states_at_fermi_level_with_spin_orbit_per_eV_per_atom": 0.44, "dimensions_of_bonding": 3, "is_polar": false, "nearest_neighbours_Å": {"Ir–Pt": 2.78, "Ta–Mo": 2.78}, "neighbours": {"Ta": "4 Mo at 2.78 Å, 4 Ir at 2.80 Å and 4 Pt at 2.80 Å [cuboctahedron]", "Mo": "4 Ta at 2.78 Å, 4 Pt at 2.80 Å and 4 Ir at 2.80 Å [cuboctahedron]", "Ir": "4 Pt at 2.78 Å, 4 Ta at 2.80 Å and 4 Mo at 2.80 Å [cuboctahedron]", "Pt": "4 Ir at 2.78 Å, 4 Mo at 2.80 Å and 4 Ta at 2.80 Å [cuboctahedron]"}, "shortest_distances_of_other_pairs_Å": {"Ta–Ta": 3.92, "Mo–Mo": 3.92, "Ir–Ir": 3.92, "Pt–Pt": 3.92}, "lowest_mixture_of_other_formulas": [{"formula": "TaPt2", "space_group": "Cmcm", "share_of_atoms": 0.375, "formation_energy_eV_per_atom": -0.817, "structure_is_from": "the Materials Project"}, {"formula": "TaIr3", "space_group": "Pm-3m", "share_of_atoms": 0.333, "formation_energy_eV_per_atom": -0.751, "structure_is_from": "the Materials Project"}, {"formula": "Ta3Mo17", "space_group": "C2/m", "share_of_atoms": 0.268, "formation_energy_eV_per_atom": -0.086, "structure_is_from": "our own calculations"}, {"formula": "TaMo15", "space_group": "Pm-3m", "share_of_atoms": 0.024, "formation_energy_eV_per_atom": -0.037, "structure_is_by_analogy": true}], "energy_above_that_mixture_meV_per_atom": 25}, "notes_on_the_results": {"notes": ["No lower state came from starting with parallel or opposed spins."]}, "run_times": {"relaxation_and_ground_state": ["The learned potential PET-MAD, first guess at the structure, which DFT may not use (4 atoms): 14 s on 4 vCPUs (AMD EPYC).", "r²SCAN single point, 11 runs: from 6 s (4 atoms, 560 k-points, light settings) to 17 s (8 atoms, 250 k-points, spin-polarised, light settings) on 4 vCPUs (AMD EPYC), summing to 2.1 min.", "r²SCAN relaxation (4 atoms, 588 k-points, 6 steps): 15 s on 4 vCPUs (AMD EPYC).", "r²SCAN relaxation (4 atoms, 3,380 k-points, 5 steps): 12 s on 16 vCPUs (AMD EPYC).", "r²SCAN single point with band energies (4 atoms, 686 k-points, bands at 530 k-points): 15 s on 4 vCPUs (AMD EPYC).", "r²SCAN single point with density of states (4 atoms, 2,304 k-points): 23 s on 4 vCPUs (AMD EPYC).", "r²SCAN+SOC single point with density of states (4 atoms, 2,304 k-points): 22 s on 16 vCPUs (AMD EPYC).", "Together these used 22 vCPU-minutes."]}}